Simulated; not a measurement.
{"formula": "Cu2ZnGeTe4", "space_group": "I-42m", "property": "electron–phonon coupling and superconductivity", "method": {"name": "An attempt at harmonic phonons and their coupling to the electrons by linear response in r²SCAN, without spin–orbit coupling, and then at the isotropic Eliashberg equations, with an assumed μ* of 0.13, the conventional value (arXiv:cond-mat/9604124), which we take at the phonons' root mean square energy", "program": "dft", "known_error": "In our tests, several metals that have been made had an imaginary phonon in PBEsol, and of the 48 that didn't, three had one in r²SCAN."}, "notes": ["The second relaxation and the linear response have no dispersion forces.", "The remaining notes are on the crystal's structure and ground state.", "r²SCAN+rVV10 puts Cu's and Ag's filled d levels too high, so such a compound's gap is typically 0.6 to 1.1 eV too narrow, and can close."], "caution": "Some of these results are doubtful; see the notes after them.", "values": {"electron_phonon_coupling_lambda": null, "superconducting_temperature_K": null}, "structure": {"cell": {"a": 5.994, "c": 11.917}, "sites": [["Cu", "4d", 0, 0.5, 0.25], ["Zn", "2a", 0, 0, 0], ["Ge", "2b", 0, 0, 0.5], ["Te", "8i", 0.2487, 0.2487, 0.3674]], "relaxed_in": "r²SCAN+rVV10", "starting_structure": "a calculated one from the Materials Project"}, "ground_state": {"method": "r²SCAN+rVV10", "program": "dft", "energy_above_hull_meV_per_atom": 14, "magnetic_order": "none"}, "notes_on_the_results": {"notes": ["No value is given. It is a semimetal or a poor metal, with a plasma energy of 0.5 eV in r²SCAN, whose few carriers depend too much on the functional and the mesh. There were 2 runs, in which the phonons' mesh, the k-points and the Fermi surface's mesh stood for supercells of the following widths. At 12, 36 and 96 Å, some phonons came out imaginary between the calculated wavevectors. At 17, 34 and 102 Å, the plasma energy was too low, and λ was 0.026.", "The run's numbers follow all the same. They may be far off.", "The DFT code relaxed the crystal again in r²SCAN, where its volume is 1.6% larger. Linear response gave its harmonic phonons and their coupling to the electrons, on a mesh that stands for a supercell 17 Å wide. The electrons' smearing of 0.4 eV, with which the phonons were calculated, can hide a weak charge-density wave. For the sums over the Fermi surface, the phonons and their coupling were interpolated onto a much denser mesh.", "Coupling: λ = 0.03, with 0.04 states per eV per atom at r²SCAN's Fermi level. The phonons that couple have a logarithmic mean of 7.5 meV and a root mean square of 12.7 meV, so λ⟨ω²⟩ = 4 meV². That product goes inversely as the mass of the atoms that move, so it weighs light atoms most, and compares the strength of scattering only between crystals of like masses. The highest phonon is 28.4 meV.", "Phonons under 7.5 meV give half of λ. By wavevector, the 2% of the zone that couples most strongly gives half. The three lowest of the 24 branches give 40%. By the atoms that move, Cu gives 0.00, Zn gives 0.00, Ge gives 0.00 and Te gives 0.02.", "Transition: the isotropic Eliashberg equations give none down to 0.1 K with an assumed repulsion of μ* = 0.13, or even 0.10.", "The coupling makes the electrons 1 + λ = 1.03 times as heavy, and with that their heat capacity over the temperature is γ = 0.76 mJ/(mol K²) per formula unit. The bands alone give a plasma energy of E = 0.5 eV and a Fermi speed of v = 0.24 × 10⁶ m/s, in the mean over directions. With no isotropic transition, no gap, penetration depth or coherence length is given.", "With an eighth of the points on the mesh for the Fermi surface, λ comes out 31% lower. The density of states on the mesh for the Fermi surface is 3% above the converged one, so λ is probably about as much too high. The figure that is given for the states at the Fermi level is the converged one, and not the mesh's. These numbers are from the run at 17, 34 and 102 Å. At q = (0.5, 0, 0.5) in the reciprocal axes of the cell that is given, where a distortion would double the primitive cell, the phonons are merely interpolated, so an instability there could be missed. The usual correction of the interpolated phonons, from the Fermi surface's mesh, couldn't be had, so they are interpolated plainly, which can put λ a fifth or more off."]}, "run_times": {"this_property": ["r²SCAN single point, 2 runs (8 atoms): 14 s (75 k-points) and 19 s (432 k-points) on 4 vCPUs (Intel Xeon).", "r²SCAN relaxation (8 atoms, 200 k-points, 5 steps): 13 s on 4 vCPUs (AMD EPYC 9R45).", "r²SCAN DFPT electron–phonon coupling with its ground state, Boltzmann resistivity and Eliashberg equations, stopped early after an imaginary phonon (8 atoms, 243 k-points, 9-point q-mesh): 49 min on 60 vCPUs (AMD EPYC).", "r²SCAN DFPT electron–phonon coupling with its ground state, Boltzmann resistivity and Eliashberg equations (8 atoms, 128 k-points, 16-point q-mesh, 3,456-point fine k- and q-mesh): 64 min on 60 vCPUs (AMD EPYC).", "Together these used 113 vCPU-hours."]}}